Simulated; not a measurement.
{"formula": "Ga2SeS2", "space_group": "Cc", "property": "lattice thermal conductivity", "of": {"temperature_K": 300}, "method": {"name": "the phonons' Boltzmann equation with three-phonon, four-phonon and isotope scattering, and wave-like tunnelling between branches, on forces from r²SCAN", "program": "The DFT code, phono3py 4.13 and FourPhonon 1.3, with our own scripts for the force constants", "known_error": "In our test of r²SCAN near 300 K on 44 crystals that are bonded in three dimensions, it lay typically 13% above single crystals' measured values and 50% above polycrystals', and one in ten was off by a factor of 2."}, "notes": ["Se and S are ordered here on sites with like surroundings, over which a real sample may mix them at random. The conductivity is the ordered model's. Scattering by disorder is left out, so the disordered alloy's may be several times lower, above all where it mixes unlike masses.", "The conductivity is a mean over directions, for the perfect lattice as it is at 0 K, whether or not that survives to this temperature.", "The force constants were fitted to the forces in 142 randomly displaced supercells, with Born charges found by perturbation theory with r²SCAN.", "The strongest bonds set the cubic forces' share, which says little of a loosely held atom.", "The carriers' medians are weighted by the heat that each mode carries, and that of the free path needn't be the product of the other two. These medians follow whichever modes still carry the heat, so more scattering can raise them.", "Branches are counted from the lowest at each wavevector.", "The phonons' mesh has 990 wavevectors, and a listed mode's share of the heat is that of all its equivalent wavevectors together. The modes nearest Γ also stand for the longer waves that the mesh misses, so their shares, and those of the lowest frequencies, depend on the mesh.", "Tunnelling between branches is in the conductivity, and is left out of the shares of the heat and of the medians.", "The grains' walls are taken to scatter every phonon. The values by axis within one grain include tunnelling.", "An element's sites are numbered in the order in which the structure lists them.", "Wavevectors q are in the reciprocal axes of the conventional cell.", "The remaining notes are on the crystal's structure and ground state.", "The gap in r²SCAN is typically 20 to 30% too narrow, by our tests."], "structure": {"cell": {"a": 11.375, "b": 6.634, "c": 7.21, "beta": 121.1}, "sites": [["Ga", "4a", 0, 0.0601, 0], ["Ga", "4a", 0.1631, 0.3959, 0.4982], ["Se", "4a", 0.0225, 0.4151, 0.106], ["S", "4a", 0.2011, 0.0909, 0.6407], ["S", "4a", 0.3643, 0.4217, 0.123]], "relaxed_in": "r²SCAN", "starting_structure": "a calculated one from the Open Quantum Materials Database"}, "values": {"conductivity_W_per_m_K": 6.6, "conductivity_by_axis_W_per_m_K": {"a": 6.1, "b": 5.6, "c": 8.9}, "principal_conductivities_W_per_m_K": [5.3, 5.6, 8.9], "isotopically_pure_conductivity_W_per_m_K": 6.7, "conductivity_in_100_nm_grains_W_per_m_K": 3.3, "conductivity_by_axis_within_one_100_nm_grain_W_per_m_K": {"a": 3.2, "b": 2.9, "c": 4.5}, "frequency_below_which_heat_is_carried_in_100_nm_grains_cm-1": {"50%": 53, "90%": 100}, "percent_of_heat_by_the_lowest_three_branches_in_100_nm_grains": 74, "lattice_thermal_diffusivity_mm2_per_s": 4.1, "isochoric_heat_capacity_MJ_per_m3_K": 1.61, "heat_carriers": {"median_free_path_nm": 93, "median_speed_km_per_s": 2.2, "median_lifetime_ps": 39, "percent_of_heat_capacity_that_carries_half_the_heat": 0.87}, "frequency_below_which_heat_is_carried_cm-1": {"50%": 41, "90%": 78}, "percent_of_heat_by_frequency_cm-1": {"0 to 20": 19, "20 to 40": 30, "40 to 60": 30, "60 to 80": 12, "80 to 100": 4, "100 to 120": 2, "over 120": 3}, "percent_of_heat_by_branch": {"1": 30, "2": 29, "3": 26, "4": 4, "5": 3, "6": 1, "7 to 30": 6}, "modes_that_carry_the_most_heat": [{"branch": 3, "at": "q = (0, 1/11, 1/9)", "equivalent_wavevectors": 4, "frequency_cm-1": 34, "speed_km_per_s": 4.5, "lifetime_ps": 59, "percent_of_heat": 2.0}, {"branch": 3, "at": "q = (1/5, 0, −1/9)", "equivalent_wavevectors": 2, "frequency_cm-1": 26, "speed_km_per_s": 4.1, "lifetime_ps": 92, "percent_of_heat": 1.7}, {"branch": 3, "at": "q = (1/5, 1/11, −1/9)", "equivalent_wavevectors": 4, "frequency_cm-1": 31, "speed_km_per_s": 3.9, "lifetime_ps": 63, "percent_of_heat": 1.7}, {"branch": 3, "at": "q = (0, 0, 1/9)", "equivalent_wavevectors": 2, "frequency_cm-1": 30, "speed_km_per_s": 4.9, "lifetime_ps": 63, "percent_of_heat": 1.6}, {"branch": 1, "at": "q = (0, 0, 1/9)", "equivalent_wavevectors": 2, "frequency_cm-1": 14, "speed_km_per_s": 2.4, "lifetime_ps": 260, "percent_of_heat": 1.6}, {"branch": 1, "at": "q = (0, 1/11, 0)", "equivalent_wavevectors": 2, "frequency_cm-1": 10, "speed_km_per_s": 2.2, "lifetime_ps": 430, "percent_of_heat": 1.6}, {"branch": 3, "at": "q = (0, 1/11, 0)", "equivalent_wavevectors": 2, "frequency_cm-1": 17, "speed_km_per_s": 3.6, "lifetime_ps": 140, "percent_of_heat": 1.5}, {"branch": 1, "at": "q = (0, 1/11, 1/9)", "equivalent_wavevectors": 4, "frequency_cm-1": 17, "speed_km_per_s": 2.3, "lifetime_ps": 160, "percent_of_heat": 1.4}], "heat_capacity_weighted_anharmonic_linewidth_percent_of_frequency": 1.1, "cubic_forces_at_classical_thermal_displacements_percent_of_harmonic": 18, "four_phonon_percent_of_heat_carrying_phonons_scattering": 12, "tunnelling_percent_of_conductivity": 1}, "ground_state": {"method": "r²SCAN", "program": "dft", "energy_above_hull_meV_per_atom": 2, "magnetic_order": "none"}, "notes_on_the_results": {"notes": ["The direction of the lowest principal value lies 3° from the normal to b and c.", "The conductivity would be 16% higher without four-phonon scattering, and unchanged in the relaxation-time approximation.", "Our own correction for the longest sound waves, which phono3py's mesh samples poorly, gives 13% of the conductivity.", "By the fitted force constants, the lowest optical mode at Γ is 65 cm⁻¹, moving the atoms mostly along b, with 45% of its kinetic energy on Ga (27% on Ga1 and 19% on Ga2), 30% on S (26% on S1) and 24% on Se; and the lowest mode of the waves that double the cell, at q = (1/2, 1/2, 0), is 46 cm⁻¹, with 52% of its kinetic energy on Ga (28% on Ga2 and 24% on Ga1), 26% on Se and 22% on S (13% on S2). A mode can be low because its atoms are heavy, so these shares needn't show which atom is held most loosely.", "A separate calculation of its harmonic spectrum, by frozen waves, found no imaginary mode at its own wavevectors."]}, "run_times": {"this_property": ["Drawing of randomly displaced supercells: 1 s on 4 vCPUs (AMD EPYC).", "r²SCAN single point, 112 runs: from 7 s (50 atoms, 6 k-points) to 36 s (50 atoms, 2×2×2 k-mesh) on 16 vCPUs, summing to 29 min.", "r²SCAN single point, 34 runs (30 atoms): from 25 s to 42 s (both of those: 12 k-points) on 4 vCPUs (Intel Xeon), summing to 19 min.", "r²SCAN DFPT permittivity and Born charges with their ground state (10 atoms, 4×4×4 k-mesh, further k-points of its own for the field's response): 42 s on 16 vCPUs (Intel Xeon).", "phono3py and FourPhonon, phonon Boltzmann transport with three-phonon scattering and randomly sampled four-phonon processes, after a fit of force constants to given forces (10 atoms, 990 three-phonon q-points): 5.0 min on 16 vCPUs (AMD EPYC).", "Together these used 11 vCPU-hours."]}}